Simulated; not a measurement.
{"property": "migration barrier, by several methods", "host": "Sc2O3", "host_structure": "bixbyite", "defect": "interstitial B", "charge": 3, "unpaired_electrons": 0, "definition": "The highest point of the lowest path that was found on which the guest can travel without end in at least one direction, counted from the defect's lowest form (a form is a relaxed local minimum), at a fixed charge and spin. As for diffusion in equilibrium, the path needn't pass through that form, though a guest that starts there has to get out of it first. The guest may take a host atom's site while that atom stays beside it (within 3.3 Å for the lowest form, unless the path has a lower one, and about 4.7 Å on the way, or 0.3 Å more in the larger cell). It leaves out the energy to form the defect, and any trapping at others. That path is r²SCAN's, for travel in all three dimensions. A rough first look in r²SCAN tried the charges +3, +1 and −1. This one was taken as the lowest of those over part of the gap. It needn't be the stable one at a given Fermi level.", "in_every_method": "The structures are r²SCAN's, in fixed supercells on the host's r²SCAN lattice, and the other methods' values are at those. A method shares the doubts of those that it builds on. There is no zero-point, thermal or spin–orbit term, and the two functionals have no added dispersion term. The values are for supercells with no spin polarisation, and a state with opposite moments on two parts of the defect can be lower. A charged cell has a uniform background, and no correction, which would nearly cancel in a barrier.", "check_against_measurements": "The only measured barriers of interstitials in oxides were of H, Li and He in TiO₂, SnO₂ and In₂O₃. The methods agreed far better with each other than with those. The search can miss a lower form or path, which no later method would mend, and a measured barrier can include trapping or be along a harder direction.", "methods": [{"method": "r²SCAN", "program": "dft", "how": "Plane-wave PAW DFT, on the host's r²SCAN lattice, with the supercell fixed and all atoms free. Forms were relaxed from many starts and joined by climbing-image elastic bands, in r²SCAN at 420 eV, in 80 sites with one mean-value k-point. The search then went on from its low forms and hops in 320 sites with the Γ point. In all it took 114 relaxations and 84 bands in r²SCAN. r²SCAN's barrier is from single points on the deciding structures, at 520 eV with one mean-value k-point. Those runs were made earlier, and aren't among the times below.", "known_error": "It missed 5 measured barriers in oxides by 0.42 eV on average (at worst 1.16 too low).", "barrier_eV": 2.23}, {"method": "HSE06", "program": "dft", "how": "r²SCAN's value, plus the change from r²SCAN to HSE06 in self-consistent single points, in 80 sites at 520 eV with one mean-value k-point.", "known_error": "It missed 5 measured barriers in oxides by 0.44 eV on average (at worst 1.17 too low).", "barrier_eV": 2.25}, {"method": "RPA+ on r²SCAN's orbitals", "program": "dft", "how": "r²SCAN's value, plus the change from r²SCAN to exact exchange with random-phase correlation and a local short-range correction, evaluated once on r²SCAN's orbitals. That is for the whole cell of 80 sites at 500 eV, without the cores' correlation, at the one k-point (½, ½, 0).", "known_error": "It missed 5 measured barriers in oxides by 0.47 eV on average (at worst 1.16 too low). Another k-point moved its change by up to 0.24 eV in a test with a small gap, and by 0.03 or less in four others.", "barrier_eV": 2.27, "each_run_with_its_scf": ["15.1 minutes on 32 vCPUs, with 20 GiB", "14.8 minutes on 32 vCPUs, with 20 GiB"]}, {"method": "RPA+ on HSE06's orbitals", "program": "dft", "how": "HSE06's value, plus the change from HSE06 to exact exchange with random-phase correlation and a local short-range correction, evaluated once on HSE06's orbitals. That is for the whole cell of 80 sites at 500 eV, without the cores' correlation, at the one k-point (½, ½, 0).", "known_error": "It missed 5 measured barriers in oxides by 0.47 eV on average (at worst 1.16 too low). Other k-points moved its change by up to 0.05 eV in five hops in Si and Ge.", "barrier_eV": 2.28, "each_run_with_its_scf": ["19.6 minutes on 32 vCPUs, with 22 GiB", "22.1 minutes on 32 vCPUs, with 22 GiB"]}, {"method": "CCSD(T) embedded in RPA+", "program": "dft", "how": "The value in RPA+ on HSE06's orbitals, plus the change when coupled cluster with singles, doubles and perturbative triples replaces it for 64 electrons on and around 1 B, 4 O and 4 Sc, in the same cell and at the same k-point. It keeps about 8 to 11 virtual natural orbitals for each occupied one, with an MP2 correction for more. The rest of the crystal stays in RPA+.", "known_error": "It missed 5 measured barriers in oxides by 0.46 eV on average (at worst 1.13 too low). A larger region or more virtual orbitals moved it by up to 0.03 eV in five simple closed-shell hops.", "barrier_eV": 2.22, "each_run_with_its_scf_and_rpa": ["50.3 minutes on 32 vCPUs, with 41 GiB", "49.0 minutes on 32 vCPUs, with 42 GiB"]}], "warnings_in_those_runs": {"correlation_precision": "With these settings, the correlated method runs partly below double precision."}, "structures": {"about": "r²SCAN's places in the smaller cell, in Å, of the atoms near the change, at the minimum and then at the saddle, where like atoms are paired by nearness. The saddle needn't lie beside the minimum, so the arrows needn't show a single hop, and an atom's periodic image may be nearer to the guest than the place that is shown. A star marks CCSD(T)'s region.", "unit_cell_ang": [[9.835, 0.0, 0.0], [0.0, 9.835, 0.0], [0.0, 0.0, 9.835]], "supercell_ang": [[0.0, 9.835, 0.0], [9.835, 0.0, 0.0], [0.0, 0.0, -9.835]], "atoms": ["B* 0.00 0.00 0.00 → 0.09 -0.84 -0.33", "O* 0.70 -3.11 -0.91 → 0.56 -2.11 -0.82", "O* -1.02 -0.61 -0.69 → -1.28 -0.73 -0.74", "O* 0.58 -0.61 1.09 → 0.45 -0.75 1.07", "O* 0.58 1.15 -0.49 → 0.65 0.97 -0.71", "Sc* 1.79 -2.15 -2.45 → 1.82 -2.02 -2.49", "Sc* 1.49 -4.63 0.33 → 1.54 -4.78 0.47", "Sc* -0.76 -2.40 0.47 → -1.04 -2.50 0.71", "Sc* -0.65 -4.26 -2.16 → -0.73 -4.30 -2.20", "Sc 2.43 0.34 0.36 → 2.32 0.33 0.32", "Sc -0.71 0.74 -2.35 → -0.69 0.72 -2.29", "O 2.94 -1.21 -0.95 → 3.03 -1.20 -0.97", "O 0.33 -3.43 1.79 → 0.33 -3.54 1.72", "O -2.01 -3.49 -0.65 → -1.97 -3.58 -0.66", "O 0.63 -3.53 -3.63 → 0.64 -3.51 -3.51", "O 0.30 -5.84 -1.08 → 0.33 -5.70 -1.02", "O -1.59 1.50 1.70 → -1.60 1.52 1.72", "O 0.23 -0.85 -3.22 → 0.23 -0.81 -3.31", "Sc -2.81 0.35 0.39 → -2.77 0.37 0.37", "O -2.05 -1.21 1.65 → -2.15 -1.17 1.71", "O -2.05 1.80 -1.00 → -2.02 1.84 -0.99", "Sc -0.74 2.87 0.33 → -0.72 2.79 0.34", "Sc -0.74 0.00 2.90 → -0.73 0.00 2.84", "O 2.99 -3.54 1.27 → 3.00 -3.56 1.26"]}, "run_times": ["r²SCAN single point, in the DFT code, 2 runs (81 atoms): 9 s each on 16 vCPUs (AMD EPYC).", "HSE06 single point, in the DFT code, 2 runs (81 atoms): 42 s each on 16 vCPUs (AMD EPYC).", "RPA+ single point on r²SCAN's orbitals, in the DFT code, 2 runs (81 atoms): 890 to 906 s each on 32 vCPUs (AMD EPYC).", "RPA+ single point on HSE06's orbitals, in the DFT code, 2 runs (81 atoms): 1,176 to 1,326 s each on 32 vCPUs (AMD EPYC).", "CCSD(T) within RPA+ single point on HSE06's orbitals, in the DFT code, 2 runs (81 atoms): 2,940 to 3,017 s each on 32 vCPUs (AMD EPYC)."]}